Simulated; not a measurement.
{"formula": "AgTa3O8", "space_group": "Ibam", "property": "phonon spectrum", "method": {"name": "harmonic phonons by finite displacements in r²SCAN", "program": "The DFT code for the forces and phonopy 4.13 for the interpolation, with our own scripts for the force constants and sums", "known_error": "In our tests of r²SCAN on insulators without moments, the highest optical frequency at Γ, without any longitudinal shift, was typically 1.3% from the measured one (91 crystals) and the entropy at 298 K 1.2% (62), with nine in ten within about 6 and 4%, but one soft polar mode was 30% too low."}, "notes": ["The force constants are from frozen waves at 5 distinct wavevectors, on a superlattice that is at least 13 Å across.", "The LO–TO splitting is from Born charges and ε∞ found by perturbation theory with r²SCAN.", "The sums over the modes are given whether or not the crystal survives to each temperature, and leave out anharmonicity and thermal expansion.", "An instability between the calculated wavevectors could be missed, as could a weak one to a uniform strain.", "The Debye temperature is that of a Debye spectrum with the same mean frequency, and can lie far from the usual one, which rests on the sound waves.", "The dispersion's lines are in the reciprocal axes of the conventional cell, and run from Γ up to the wave that doubles the primitive cell. A point with * is interpolated, which is least sure for the lowest branches, and can make a real mode imaginary. At ζ = 0 the longitudinal modes have their shift for that direction.", "Wavevectors q are in the reciprocal axes of the conventional cell. After ≡ comes the shortest equivalent one.", "The values leave out spin–orbit coupling.", "The remaining notes are on the crystal's structure and ground state.", "r²SCAN puts Cu's and Ag's filled d levels too high, so such a compound's gap is typically 0.8 to 1.5 eV too narrow, and can close."], "structure": {"cell": {"a": 7.283, "b": 10.523, "c": 6.956}, "sites": [["Ag", "4a", 0, 0, 0.25], ["Ta", "4b", 0.5, 0, 0.25], ["Ta", "8j", 0.2412, 0.2672, 0], ["O", "8j", 0.0066, 0.8242, 0], ["O", "8j", 0.1199, 0.4342, 0], ["O", "16k", 0.1891, 0.3545, 0.2961]], "relaxed_in": "r²SCAN", "starting_structure": "a calculated one from the Materials Project"}, "values": {"has_imaginary_modes": false, "highest_frequency_cm-1": 890, "optical_frequencies_at_gamma_cm-1": [55, 58, 59, 59, 73, 79, 84, 88, 97, 112, 127, 128, 129, 132, 148, 149, 177, 188, 188, 193, 206, 210, 221, 221, 244, 248, 248, 274, 276, 276, 277, 308, 314, 322, 330, 332, 333, 344, 349, 378, 379, 383, 390, 416, 422, 434, 449, 464, 493, 505, 520, 537, 539, 540, 548, 552, 565, 610, 650, 736, 764, 767, 773, 786, 802, 837, 838, 848, 863], "frequencies_at_zone_boundary_cm-1": {"q = (0, 1/2, 1/2)": [46, 46, 54, 54, 68, 68, 74, 74, 91, 91, 116, 116, 125, 125, 152, 152, 167, 167, 179, 179, 191, 191, 198, 198, 230, 230, 234, 234, 256, 256, 275, 275, 285, 285, 298, 298, 312, 312, 317, 317, 341, 341, 374, 374, 387, 387, 440, 440, 448, 448, 454, 454, 529, 529, 540, 540, 569, 569, 617, 617, 675, 675, 684, 684, 771, 771, 785, 785, 863, 863, 869, 869], "q = (1/2, 1/2, 0)": [49, 52, 61, 61, 62, 65, 81, 86, 90, 113, 119, 121, 130, 133, 140, 154, 159, 163, 163, 178, 187, 191, 193, 206, 228, 233, 238, 241, 244, 244, 249, 259, 272, 301, 304, 309, 328, 330, 353, 367, 374, 380, 389, 391, 394, 406, 410, 411, 441, 457, 475, 477, 494, 510, 541, 554, 570, 571, 572, 607, 649, 680, 730, 751, 765, 785, 804, 811, 818, 851, 854, 879], "q = (0, 0, 1) ≡ (0, 1, 0)": [51, 53, 60, 61, 72, 78, 87, 88, 92, 101, 107, 122, 145, 149, 152, 154, 155, 176, 186, 187, 190, 191, 201, 205, 206, 208, 216, 226, 232, 244, 265, 273, 296, 304, 305, 316, 328, 336, 336, 346, 347, 364, 364, 366, 372, 389, 419, 419, 431, 468, 473, 480, 485, 501, 533, 545, 555, 582, 593, 654, 665, 676, 689, 730, 730, 753, 772, 838, 848, 859, 867, 890], "q = (1/2, 0, 1/2)": [55, 55, 61, 61, 65, 65, 81, 81, 110, 110, 130, 130, 134, 134, 149, 149, 177, 177, 183, 183, 186, 186, 206, 206, 216, 216, 233, 233, 245, 245, 251, 251, 275, 275, 308, 308, 319, 319, 334, 334, 377, 377, 385, 385, 413, 413, 425, 425, 448, 448, 449, 449, 516, 516, 548, 548, 572, 572, 640, 640, 670, 670, 684, 684, 774, 774, 789, 789, 856, 856, 869, 869]}, "dispersion_cm-1": {"(ζ, 0, 0)": {"ζ = 0": [0, 0, 0, 58, 59, 59, 63, 73, 81, 84, 88, 97, 112, 127, 128, 129, 147, 148, 149, 177, 188, 188, 206, 210, 221, 221, 230, 244, 248, 274, 276, 276, 277, 308, 314, 322, 329, 330, 333, 344, 349, 378, 379, 383, 390, 416, 418, 433, 434, 449, 464, 493, 505, 520, 537, 539, 545, 548, 565, 610, 650, 736, 764, 766, 767, 773, 798, 802, 837, 838, 847, 863], "ζ = 1/2*": [48, 61, 62, 62, 63, 66, 86, 92, 102, 110, 122, 126, 131, 132, 134, 146, 153, 161, 163, 180, 189, 196, 204, 207, 225, 227, 231, 237, 240, 248, 251, 255, 300, 302, 306, 314, 320, 322, 332, 356, 375, 384, 385, 396, 399, 399, 417, 422, 434, 459, 475, 485, 496, 501, 537, 549, 562, 576, 578, 606, 645, 716, 733, 746, 746, 768, 804, 816, 828, 854, 855, 876], "ζ = 1": [51, 53, 60, 61, 72, 78, 87, 88, 92, 101, 107, 122, 145, 149, 152, 154, 155, 176, 186, 187, 190, 191, 201, 205, 206, 208, 216, 226, 232, 244, 265, 273, 296, 304, 305, 316, 328, 336, 336, 346, 347, 364, 364, 366, 372, 389, 419, 419, 431, 468, 473, 480, 485, 501, 533, 545, 555, 582, 593, 654, 665, 676, 689, 730, 730, 753, 772, 838, 848, 859, 867, 890]}, "(0, ζ, 0)": {"ζ = 0": [0, 0, 0, 55, 58, 59, 59, 73, 79, 84, 88, 97, 112, 127, 128, 129, 132, 149, 177, 186, 188, 193, 206, 210, 221, 221, 222, 244, 248, 248, 274, 276, 277, 282, 308, 314, 322, 330, 332, 344, 348, 349, 378, 379, 383, 416, 419, 422, 449, 451, 464, 493, 505, 520, 539, 540, 548, 552, 565, 610, 644, 736, 741, 764, 767, 773, 786, 802, 838, 845, 847, 863], "ζ = 1/2*": [40, 43, 60, 60, 66, 72, 72, 85, 87, 94, 101, 111, 117, 121, 137, 147, 150, 177, 179, 186, 188, 190, 200, 204, 205, 210, 228, 232, 257, 257, 265, 276, 289, 291, 294, 302, 317, 333, 335, 345, 349, 353, 375, 376, 396, 401, 413, 423, 442, 450, 483, 487, 492, 497, 542, 542, 559, 568, 576, 615, 652, 728, 731, 732, 744, 756, 770, 830, 846, 853, 855, 879], "ζ = 1": [51, 53, 60, 61, 72, 78, 87, 88, 92, 101, 107, 122, 145, 149, 152, 154, 155, 176, 186, 187, 190, 191, 201, 205, 206, 208, 216, 226, 232, 244, 265, 273, 296, 304, 305, 316, 328, 336, 336, 346, 347, 364, 364, 366, 372, 389, 419, 419, 431, 468, 473, 480, 485, 501, 533, 545, 555, 582, 593, 654, 665, 676, 689, 730, 730, 753, 772, 838, 848, 859, 867, 890]}, "(0, 0, ζ)": {"ζ = 0": [0, 0, 0, 55, 59, 59, 59, 73, 79, 84, 88, 97, 112, 127, 128, 129, 132, 148, 159, 177, 188, 188, 193, 206, 210, 221, 244, 248, 248, 259, 274, 276, 276, 308, 313, 314, 322, 330, 332, 333, 344, 378, 379, 383, 387, 390, 416, 422, 434, 449, 464, 493, 505, 537, 539, 540, 548, 552, 565, 610, 650, 700, 742, 764, 767, 773, 786, 802, 837, 838, 847, 863], "ζ = 1/2*": [42, 44, 57, 60, 63, 64, 71, 79, 88, 95, 115, 118, 128, 130, 151, 154, 163, 169, 169, 180, 192, 192, 197, 203, 216, 227, 239, 242, 260, 262, 267, 269, 278, 286, 298, 301, 306, 311, 331, 335, 343, 347, 363, 367, 380, 416, 417, 439, 448, 448, 450, 461, 500, 535, 544, 549, 557, 584, 618, 618, 668, 674, 696, 711, 731, 738, 803, 825, 845, 854, 869, 880], "ζ = 1": [51, 53, 60, 61, 72, 78, 87, 88, 92, 101, 107, 122, 145, 149, 152, 154, 155, 176, 186, 187, 190, 191, 201, 205, 206, 208, 216, 226, 232, 244, 265, 273, 296, 304, 305, 316, 328, 336, 336, 346, 347, 364, 364, 366, 372, 389, 419, 419, 431, 468, 473, 480, 485, 501, 533, 545, 555, 582, 593, 654, 665, 676, 689, 730, 730, 753, 772, 838, 848, 859, 867, 890]}}, "density_of_states": {"bin_width_cm-1": 50, "percent_of_modes": [1, 12, 9, 10, 10, 7, 9, 7, 6, 4, 5, 4, 2, 3, 3, 3, 3, 4]}, "mean_frequency_cm-1": 363, "mean_frequency_by_element_cm-1": {"Ag": 74, "Ta": 181, "O": 468}, "debye_temperature_of_the_mean_frequency_K": 697, "widest_gap_cm-1": 0, "zero_point_energy_meV_per_atom": 67.6, "vibrational_free_energy_meV_per_atom": {"50 K": 67, "100 K": 65, "200 K": 54, "298 K": 36, "600 K": -55, "1000 K": -231}, "vibrational_entropy_J_per_K_mol_atoms": {"50 K": 2.0, "100 K": 6.2, "200 K": 14.3, "298 K": 21.2, "600 K": 36.0, "1000 K": 48.0}, "isochoric_heat_capacity_J_per_K_mol_atoms": {"50 K": 3.8, "100 K": 8.6, "200 K": 15.2, "298 K": 18.8, "600 K": 22.9, "1000 K": 24.2}, "isochoric_specific_heat_at_298_K_J_per_g_K": 0.29, "mean_on_site_force_constant_N_per_m": {"Ag": 41, "Ta": 478, "O": 250}, "rms_displacement_along_one_axis_at_298_K_Å": {"Ag": 0.125, "Ta": 0.058, "O": 0.079}, "rms_displacement_along_one_axis_at_0_K_Å": {"Ag": 0.048, "Ta": 0.027, "O": 0.055}, "rms_displacement_by_axis_at_298_K_Å": {"Ag": {"a": 0.133, "b": 0.097, "c": 0.14}, "Ta": {"a": 0.058, "b": 0.059, "c": 0.055}, "O": {"a": 0.079, "b": 0.08, "c": 0.077}}}, "ground_state": {"method": "r²SCAN", "program": "dft", "energy_above_hull_meV_per_atom": 10, "magnetic_order": "none"}, "notes_on_the_results": {"notes": ["The optical frequencies at Γ are without the shift of the longitudinal modes, which takes none above the highest.", "The zone's boundary is listed only where a wave doubles the cell. The softest mode there has 57% of its kinetic energy on Ta and 37% on Ag. Ag moves furthest.", "The spectrum has no gap wider than 6 cm⁻¹."]}, "run_times": {"this_property": ["r²SCAN single point (24 atoms, 128 k-points): 24 s on 4 vCPUs (AMD EPYC).", "r²SCAN single point, 90 runs: from 14 s (24 atoms, 128 k-points) to 2.0 min (48 atoms, 64 k-points) on 16 vCPUs, summing to 56 min.", "r²SCAN DFPT permittivity and Born charges with their ground state (24 atoms, 72 k-points, further k-points of its own for the field's response): 19 s on 16 vCPUs (AMD EPYC).", "phonopy, phonon spectrum and thermal properties from given force constants (24 atoms): 9 s on 4 vCPUs (AMD EPYC).", "phonopy, phonon density of states from given force constants (24 atoms): 5 s on 4 vCPUs (AMD EPYC).", "phonopy, phonon dispersion from given force constants (24 atoms): 2 s on 4 vCPUs (AMD EPYC).", "Together these used 15 vCPU-hours."]}}